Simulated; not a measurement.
{"formula": "Lu4Zr3O12", "space_group": "P1", "property": "point defect", "of": {"defect": "Lu on Zr's site", "site": ["Zr", "1a", 0.2505, 0.0791, 0.5487]}, "method": {"name": "r²SCAN supercell at one k-point, searched from several starting structures in PBEsol, corrected for its size, and set against HSE06's band edges", "program": "VASP 6.6.1, with our DFT code for the band edges and the permittivity, and pydefect 0.10.1 for the correction"}, "notes": ["This Lu has no valence electron left to give once the defect's charge is −1, so at +1 the further holes are on the host's atoms. Only the nearest neighbours are listed, so longer bonds may be left out.", "The remaining notes are on the crystal's structure and ground state.", "The gap in r²SCAN is typically 20 to 30% too narrow, by our tests."], "caution": "Some of these results are doubtful; see the notes after them.", "values": {"stable_charges": null, "transition_levels": null, "formation_energy_with_fermi_level_at_valence_band_top_eV": null, "formation_energy_with_fermi_level_in_mid_gap_eV": null}, "structure": {"cell": {"a": 6.299, "b": 6.316, "c": 6.323, "alpha": 99.11, "beta": 99.59, "gamma": 99.35}, "sites": [["Lu", "1a", 0, 0, 0], ["Lu", "1a", 0.0888, 0.5499, 0.2497], ["Lu", "1a", 0.5334, 0.2961, 0.1751], ["Lu", "1a", 0.7014, 0.8251, 0.469], ["Zr", "1a", 0.2505, 0.0791, 0.5487], ["Zr", "1a", 0.3924, 0.6916, 0.8607], ["Zr", "1a", 0.7807, 0.3843, 0.7216], ["O", "1a", 0.0733, 0.5954, 0.9026], ["O", "1a", 0.2138, 0.256, 0.2942], ["O", "1a", 0.3155, 0.7618, 0.544], ["O", "1a", 0.3358, 0.0069, 0.9359], ["O", "1a", 0.4482, 0.3698, 0.7642], ["O", "1a", 0.4697, 0.6304, 0.1752], ["O", "1a", 0.5707, 0.1211, 0.4586], ["O", "1a", 0.7136, 0.7542, 0.8036], ["O", "1a", 0.817, 0.5025, 0.442], ["O", "1a", 0.8163, 0.2733, 0.0268], ["O", "1a", 0.9744, 0.125, 0.6782], ["O", "1a", 0.9806, 0.8699, 0.2945]], "relaxed_in": "r²SCAN", "starting_structure": "a guess, made by putting other elements into another crystal's structure, and relaxing or resizing it with learned potentials"}, "ground_state": {"method": "r²SCAN", "program": "our DFT code", "energy_above_hull_meV_per_atom": 0, "magnetic_order": "none"}, "notes_on_the_results": {"notes": ["Charges from +1 to −1 were calculated, in a supercell of 76 atoms whose images lie 9.6 Å apart. There, at one mean-value k-point, away from Γ, VASP relaxed eleven defect structures with PBEsol, and then, with r²SCAN, the best at each charge that the defect held. A relaxation stops, often at its first step in the second functional, once it is predicted to gain under 4 meV more in the first or 8 meV in the second, and that gain is counted. One that runs out of steps may have up to 50 meV left. The size correction (after Kumagai and Oba) uses a static permittivity of 19 to 23 by axis. Of three sites it is on the one that is lowest at a charge of −1, by 0.00 and 0.27 eV in PBEsol. Its other charges were started only there, and on another site its levels may differ.", "The band edges are HSE06's, by our DFT code, 6.0 eV apart. Aligned by the mean electrostatic potential, HSE06's valence-band top lies 0.89 eV below r²SCAN's, and its conduction-band bottom 0.39 eV above r²SCAN's, whose gap is 4.67 eV with the supercell's settings. Unless it is said below, a deep level stays put while those edges move, so its depth changes by that edge's shift.", "The defect's levels aren't settled, since r²SCAN puts Lu's 4f levels so high that they make much of the valence-band top, and would take a hole that belongs elsewhere.", "What follows is what came out all the same, and none of it is settled. As the Fermi level rises through the gap, the defect's charge goes from +1 to 0, then −1. (+1/0) isn't settled: it comes out 0.36 eV above the valence-band top and 5.59 eV below the conduction-band bottom, but would move towards the trapped hole's level by as much as that one is too deep. The crossing (+1/−1) doesn't depend on that, and lies 0.66 eV above the valence-band top. (0/−1) lies 0.95 eV above the valence-band top and 5.00 eV below the conduction-band bottom: its hole traps itself on a pair of O that were 2.72 Å apart. That comes from the closed shell's own orbital, counted from the band edge, which avoids the self-interaction that spreads such a carrier. This level moves with that edge, so HSE06's shift is no part of its depth.", "At a charge of −1, it has 7 O at 2.18 to 2.57 Å, where Zr had 7 O at 2.08 to 2.55 Å. At a charge of +1, it has 7 O at 2.13 to 2.45 Å, where Zr had 7 O at 2.08 to 2.55 Å, and lies 0.3 Å off the site, and two O have formed a bond of 1.55 Å. At a charge of 0 the defect has the trapped hole. It is shared by two O, which close from 2.72 to 2.49 Å and hold 40% and 27% of its orbital.", "Formation energy, not settled: −0.49 eV with the Fermi level in mid-gap (1.17 eV at the valence-band top and −3.47 eV at the conduction-band bottom), under the conditions of growth that favour the defect most, with chemical potentials, counted from the elements at 0 K, of −8.00 eV for Lu and −9.13 eV for Zr, in equilibrium with O₂ gas at 1000 K and 1 bar and solid Lu₂O₃ from the Materials Project. Under the conditions that favour it least, it costs 2.34 eV more. Where the energy is below zero, the defect would form until it had moved the Fermi level.", "At a charge of 0 the defect can capture an electron from the conduction-band bottom, which frees 5.00 eV. Its luminescence isn't settled, since its levels aren't, so these numbers are only for information. The atoms then move, by 3.1 amu^½ Å in mass-weighted distance, and give 1.01 eV to phonons, so the emission peaks at 4.00 eV. Of that relaxation, 0.31 eV is the correction for the cell's size, mostly for the ions' polarisation beyond it. The motion and its forces are only those within the cell. By the forces that set off that motion, the phonons' mean energy is 51 meV, and so the Huang–Rhys factor is 20. That makes the band 0.54 eV wide at half its height in the cold, and 0.61 eV at 300 K. The two states' parabolas cross 4.0 eV up, which is the classical barrier to capture without light. Any error in HSE06's gap passes into these energies.", "Another form of this crystal is 2 meV per atom lower, so this one may be unstable to a distortion that this supercell can't hold."], "on_the_method": {"known_error": "This sort of defect wasn't checked systematically, but donors' levels deeper than 0.1 eV were 0.4 eV from measured ones on average, and anion vacancies' 0.6 eV; formation energies were 0.5 eV off for Schottky and Frenkel pairs, nearly all in halides, and a like calculation of neutral oxygen vacancies was 0.8 eV off."}}, "run_times": {"this_property": ["Our DFT code, r²SCAN single point (19 atoms, 48 k-points): 23 s on 4 vCPUs (AMD EPYC).", "Our DFT code, HSE06 single point with band energies (19 atoms, 3×3×3 k-mesh, bands at 9 k-points): 3.9 min on 16 vCPUs (AMD EPYC).", "Our DFT code, r²SCAN single point with band energies (19 atoms, 100 k-points, bands at 4 k-points): 18 s on 16 vCPUs (AMD EPYC).", "Our DFT code, r²SCAN DFPT Γ-point phonons, permittivity and Born charges with their ground state (19 atoms, 48 k-points, further k-points of its own for the field's response): 88 s on 16 vCPUs (AMD EPYC).", "pydefect, finite-size charge corrections, 19 runs: 2 to 4 s each on 4 vCPUs (AMD EPYC), summing to 45 s.", "Its runs, timed or not, include those on the perfect crystal, and any on an element, but not those behind its hull of competing phases."]}}